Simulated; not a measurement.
{"formula": "In2O3", "space_group": "Ia-3", "property": "the electronic and static permittivities, Born charges and optical vibrations at Γ", "method": {"name": "the dielectric response, starting from the crystal as relaxed in r²SCAN0", "program": "our DFT code", "run_in": "r²SCAN0", "by_quantity": ["birefringence: r²SCAN0, of the electrons alone, at long wavelengths; in size", "refractive index: r²SCAN0, of the electrons alone, at long wavelengths"], "in_general": "Perturbation theory gives the electronic permittivity and, except in most magnets, the Born charges. Where it can't take the ground state's functional, another stands in. Harmonic vibrations give the ions' part. Against measurements, r²SCAN's electronic permittivity was typically 5% off (HSE06's 2%), at worst 31% high or 66% low, and the top frequency 3%. Across 120 crystals, r²SCAN's static permittivity was typically 4% off below 20, and 21% above. Our DFT code gives the electrons' response and force constants. A repeat uses VASP. Our own scripts take slopes where runs give only forces or Berry phases, impose symmetry and sum rules, find the modes, and apply Gonze and Lee's formulas.", "caveats": ["Our DFT code calculated the response to a field and the vibrations at Γ by perturbation theory in r²SCAN0, for the relaxed crystal. The force constants come from a coarser k-mesh than usual, and are corrected by the change that r²SCAN shows between the two. The field's k-mesh was a little too coarse. So the response is corrected by two thirds of the change that r²SCAN shows from that mesh to a converged one, since HSE06's electronic permittivity changed by about that share in our tests."]}, "structure": {"cell": {"a": 10.075}, "sites": [["In", "8a", 0, 0, 0], ["In", "24d", 0.2839, 0, 0.25], ["O", "48e", 0.0955, 0.1402, 0.6321]], "relaxed_in": "r²SCAN0", "starting_structure": "a measured one from the Crystallography Open Database"}, "values": {"electronic_permittivity": 3.79, "static_permittivity": 9.8, "refractive_index": 1.947, "birefringence": 0, "lowest_optical_vibration_at_Γ_in_cm⁻¹": 103, "highest_vibration_at_Γ_without_the_longitudinal_shift_in_cm⁻¹": 652, "highest_vibration_at_Γ_with_the_longitudinal_shift_in_cm⁻¹": 652}, "notes_on_the_results": {"notes": ["Our DFT code calculated the response to a field and the vibrations at Γ by perturbation theory in r²SCAN0, for the relaxed crystal. The force constants come from a coarser k-mesh than usual, and are corrected by the change that r²SCAN shows between the two. The field's k-mesh was a little too coarse. So the response is corrected by two thirds of the change that r²SCAN shows from that mesh to a converged one, since HSE06's electronic permittivity changed by about that share in our tests. Uncorrected, its mean is 3.74.", "Electronic permittivity ε∞, with the ions held: 3.79. Well below the gap and above the vibrations, the mean gives a refractive index of 1.947.", "Born charges in e, as means over directions: In1 +3.28 (principal values +2.69, +3.58 and +3.58), In2 +3.28 (principal values +3.03, +3.22 and +3.59), O −2.19 (principal values −2.50, −2.04 and −2.02).", "Static permittivity, with the ions free and the cell held: 9.78. Of the 5.99 that the ions add to the mean, 2.55 comes from the vibration at 373 cm⁻¹ (kinetic energy 89% O and 11% In), 1.40 from that at 339 cm⁻¹ (87% O and 13% In) and 1.15 from that at 420 cm⁻¹ (92% O). The lowest vibration that adds 0.1 or more is at 224 cm⁻¹ (92% In), and adds 0.16. The polar vibrations' mean frequency, weighted by what each adds and taken over inverse squares, is 362 cm⁻¹. That leaves out those under 224 cm⁻¹, which together add only 0.07.", "Optical vibrations at Γ, without the longitudinal shift, run from 103 to 652 cm⁻¹, and number 117. The lowest one's kinetic energy is 95% In, and the highest one's 97% O. With the field that a long polar wave brings, the polar vibrations reach 649 cm⁻¹ at most, so the highest frequency is still the 652 of one that isn't polar."]}, "run_times": {"this_calculation": ["Our DFT code, r²SCAN0 DFPT Γ-point phonons with their ground state (40 atoms, 2×2×2 k-mesh): 22 min on 32 vCPUs (Intel Xeon).", "Our DFT code, r²SCAN DFPT Γ-point phonons with their ground state, 2 runs (40 atoms): 4.1 min (2×2×2 k-mesh) and 6.8 min (3×3×3 k-mesh) on 16 vCPUs (AMD EPYC).", "Our DFT code, r²SCAN0 single point (40 atoms, 2×2×2 k-mesh): 40 s on 16 vCPUs (AMD EPYC).", "Our DFT code, r²SCAN0 DFPT permittivity and Born charges with their ground state (40 atoms, 2×2×2 k-mesh): 4.1 min on 32 vCPUs (Intel Xeon).", "Our DFT code, r²SCAN DFPT permittivity and Born charges with their ground state, 2 runs (40 atoms): 44 s (2×2×2 k-mesh) and 4.9 min (3×3×3 k-mesh, 6×6×6 k-mesh for the field's response in a reduced basis) on 16 vCPUs.", "Together these used 19 vCPU-hours."]}}